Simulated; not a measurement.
{"formula": "FrTlMnCl4", "space_group": "P2_1/m", "property": "magnetic ground state among collinear orders", "method": {"name": "r²SCAN+U+rVV10 (U = 1.7 eV on Mn)", "program": "dft", "known_error": "On oxides and halides with a U in our tests, it told rightly whether a magnet has a net moment or is an antiferromagnet in 158 of 184, missed measured ordered moments by 0.3 μB on average, and gave an order to 10 of 11 that really have none."}, "notes": ["The moments are spins alone, and a site's is that within a sphere whose radius is about 0.4 of its atom's shortest bond.", "A label such as Cl1 counts that element's sites, in the structure's order.", "The values with spin–orbit coupling rest on a further run, with no atom moved and the spins started along c. All the others leave it out.", "Nearly all the compounds of Fr from which the hull is built are copies of like elements' compounds, so a missing competing phase is likelier than usual.", "In our tests on five chlorides and bromides, the gap in r²SCAN with a U was up to 1.5 eV too narrow.", "With spin–orbit coupling a gap in r²SCAN+U+rVV10 is usually too narrow, so it needn't be nearer the real one than the gap without."], "caution": "Some of these results are doubtful; see the notes after them.", "structure": {"cell": {"a": 6.395, "b": 7.236, "c": 10.335, "beta": 114.18}, "sites": [["Fr", "2e", 0.1553, 0.25, 0.4061], ["Tl", "2e", 0.3239, 0.25, 0.9834], ["Mn", "2e", 0.6742, 0.25, 0.7912], ["Cl", "2e", 0.8815, 0.25, 0.0412], ["Cl", "2e", 0.8893, 0.25, 0.6555], ["Cl", "4f", 0.5612, 0.4861, 0.2637]], "relaxed_in": "r²SCAN+U+rVV10 (U = 1.7 eV on Mn)", "starting_structure": "a guess, made by putting other elements into another crystal's structure, with its cell estimated from like compounds, by learned potentials and a fit to DFT's volumes"}, "values": {"magnetic_order": "antiferromagnetic", "kind_of_order_is_decided_in_this_method": true, "net_moment_μB_per_formula_unit": 0.0, "site_moments_μB": {"Mn": [4.28, -4.28], "Cl1": [0.03, -0.03], "Cl2": [0.04, -0.04], "Cl3": [0.04, -0.04]}, "with_spin_orbit": {"sizes_of_spin_moments_μB": {"Mn": 4.28}}, "without_it_on_the_same_k_points": {"sizes_of_spin_moments_μB": {"Mn": 4.28}}, "list_of_orders": [{"order": "the ground state's order (spins opposed in all of the Mn–Mn pairs at 5.86 Å, none at 6.39 Å and all at 6.58 Å)", "energy_meV_per_magnetic_atom": -0.8}, {"order": "spins opposed in half of the Mn–Mn pairs at 5.86 Å, none at 6.39 Å and half at 6.58 Å", "energy_meV_per_magnetic_atom": -0.7}, {"order": "spins opposed in all of the Mn–Mn pairs at 5.86 Å, none at 6.39 Å and none at 6.58 Å", "energy_meV_per_magnetic_atom": -0.7}, {"order": "spins opposed in half of the Mn–Mn pairs at 5.86 Å, all at 6.39 Å and half at 6.58 Å", "energy_meV_per_magnetic_atom": -0.7}, {"order": "parallel spins", "energy_meV_per_magnetic_atom": 0}]}, "ground_state": {"method": "r²SCAN+U+rVV10", "program": "dft", "energy_above_hull_meV_per_atom": 53}, "notes_on_the_results": {"notes": ["By their coarse meshes of k-points, the list's energies can be several meV off.", "The lowest orders that were compared lie within 1 meV per magnetic atom of each other, so in this method the crystal would order only below about 10 K, if at all, unless other pairs of spins couple more strongly.", "The crystal's relaxation moved far from the starting structure.", "Spins are opposed in all of the Mn–Mn pairs at 5.86 Å and in none at 6.39 Å. The spins form alternating (001) layers, 3.9 to 5.5 Å apart.", "This is the lowest state found from 15 collinear starts. The list's distances and energies, per Mn, are from rougher runs with fewer k-points, on the structure relaxed from parallel spins. With the full k-points, and relaxed only where that promised a gain, this state lies 0.8 meV per Mn below parallel spins. Relaxing this order promised next to no gain, so its structure is the one to which the parallel start relaxed. The list leaves out further states, from −0.5 up."]}}